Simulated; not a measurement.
{"formula": "Sr3Au3Al", "space_group": "C2/m", "property": "Bader charges", "method": {"name": "r²SCAN, with Bader's analysis of the density", "program": "our DFT code", "known_error": "In our tests on over 100 crystals, our DFT code's and VASP's mean charges of an element differed by 0.01 e in the median, and by about 0.3 e at most, in perchlorates, where our DFT code's match a calculation with all the electrons."}, "notes": ["Sites are numbered by element in the order of the structure's list, and are given only where an element's atoms differ by 0.05 e or more.", "A Bader charge is not an oxidation state: in a salt it's usually smaller, and in an alloy it also counts how the atoms share the space.", "Our own script averages the atoms' charges, and gives any maximum of the density on a bond between two like atoms of a non-metal or metalloid to those atoms.", "Electrons between the atoms, as in an electride, count as an atom's unless the density has a maximum there.", "The values leave out spin–orbit coupling."], "values": {"mean_charges_e": {"Sr": 1.35, "Au": -1.73, "Al": 1.16}, "charges_of_unlike_sites_e": {"Au1": -2.13, "Au2": -1.38, "Au3": -1.68}, "mean_basin_volumes_Å3": {"Sr": 21.1, "Au": 38.4, "Al": 13.9}}, "structure": {"cell": {"a": 11.846, "b": 4.455, "c": 15.591, "beta": 110.67}, "sites": [["Sr", "4i", 0.019, 0, 0.3848], ["Sr", "4i", 0.1019, 0, 0.921], ["Sr", "4i", 0.2431, 0, 0.2326], ["Au", "4i", 0.3549, 0, 0.4551], ["Au", "4i", 0.3876, 0, 0.9217], ["Au", "4i", 0.4522, 0, 0.7543], ["Al", "4i", 0.2602, 0, 0.5881]], "relaxed_in": "r²SCAN", "starting_structure": "a calculated one from the Alexandria database"}, "ground_state": {"method": "r²SCAN", "program": "our DFT code", "energy_above_hull_meV_per_atom": 29, "magnetic_order": "none"}, "run_times": {"this_property": ["Our DFT code, r²SCAN single point with Bader charges (14 atoms, 288 k-points): 24 s on 16 vCPUs (AMD EPYC)."]}}